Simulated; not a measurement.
{"conductor": "Mo3Si (A15)", "space_group": "Pm-3n (223)", "shape": "a free-standing (110) film with both faces ending in Si", "atoms_in_the_bare_cut's_repeat": "Mo18Si8", "nominal_thickness_nm_at_r²SCAN's_lattice": 1.12, "series": ["The (110) films of Mo3Si (A15) with both faces ending in Si", "Conductors' bare films of about 1.15 nm in thickness"], "about": "The ballistic conductance counts the channels that are open along the current, with the atoms at rest. It's the most that this perfect periodic structure could pass, with ideal contacts, and isn't a resistivity: a real line conducts far less once it's longer than a mean free path, and roughness can scatter its surface's states most.", "method": "Plane-wave PAW DFT in VASP, in r²SCAN, PBEsol, RPBE and PBEsol+SOC, at 450 eV, with the datasets Si and Mo_pv, about 15 Å of vacuum and no dipole correction. The structure is r²SCAN's, and in PBEsol and RPBE it's scaled evenly to that method's own bulk volume, without being relaxed again. PBEsol+SOC adds spin–orbit coupling to PBEsol's converged potential, without further self-consistency. The self-consistent run, which gives the work function, has a Gaussian smearing of 0.06 eV, and k-points that span 60 Å or more. In its fixed potential we took the bands and their slopes at 70 k-points in r²SCAN. Our own script then continued each level linearly across its cell of that mesh, found the chemical potential at 300 K, and averaged the number of open channels over the electrons' energies. The bulk's values are calculated likewise, along the same direction. The nominal thickness is that of a layer that holds the conductor's atoms at the bulk's mean volume for an atom. The excess energy is at 0 K, over as much of the bulk crystal as its atoms make, with the rest as diamond Si. That is a lower bound, as the conductor may form a richer compound before it can stand beside that element. 1 fΩ m² is 10⁻¹⁵ Ω m², and one quantum is 77.5 µS.", "structure_found_by": "It's a flat cut through the crystal. It keeps r²SCAN's bulk lattice along its plane, in the shortest repeat. PBEsol relaxed all its atoms, both as cut and from a shaken start with no symmetry. The shaken one ended no lower, to within 8 meV, so r²SCAN then relaxed the other. Longer repeats and other packings weren't searched, so it needn't be the lowest form, and a real film might reconstruct or break up. r²SCAN's relaxation has 0.1 eV of smearing, and k-points that span 40 Å or more. With those it also tried a start with parallel moments and one with mixed signs. No moment of 0.1 μB stayed that lowers the cell by 3 meV, so the final runs start with no spin.", "tests": "Our sums gave free electrons' exact conductance within 1% in one, two and three dimensions, but they can miscount at a node or a small gap, usually upwards, unless the mesh there is very fine. Several metals' bulk conductances are within about 1% of those that a second code, our DFT code, gave by another method, and CoSi's and CuAl2's within 3%. A finer mesh moved most tested bulks' by at most about 1%. In seven films, of Cu, Ru, Mo, NiAl, MoP, CoSi and NbAs, a cutoff of 600 eV, 5 Å more vacuum, denser k-points or a finer mesh for the bands moved r²SCAN's conductance by at most 1.1%, its excess energy by 0.4% and its work function by 0.03 eV (0.7%). ", "lab_check": "The conductance hasn't been checked against measurements. The work functions missed our check, on 24 clean faces of ten elements, in films of 1.5 nm or more, against Derry, Kern and Worth's recommended values (as arXiv:1902.07811 quotes them). On average r²SCAN's were 0.28 eV (5.9%) off, PBEsol's 0.20 eV (4.2%) and RPBE's 0.41 eV (8.7%), mostly too low, where our mark was 5%. Their changes between faces were 38 to 43% off, against a mark of 35%, though about 89% had the right sign.", "results": {"r²SCAN": {"ballistic_conductance_along": {"[001]": {"in_quanta_of_2e2_over_h_per_nm_of_width": 8.35, "per_area_of_the_cross_section_per_fOhm_m2": 0.576, "the_bulk's_per_fOhm_m2": 0.826, "over_the_bulk's": 0.698, "quanta_with_the_chemical_potential_shifted_by_eV": {"-0.2": 6.67, "-0.1": 7.04, "+0.1": 9.1, "+0.2": 9.67}, "conductivity_over_the_bulk's_if_all_states_had_one_lifetime": 0.49}, "[1-10]": {"in_quanta_of_2e2_over_h_per_nm_of_width": 6.24, "per_area_of_the_cross_section_per_fOhm_m2": 0.43, "the_bulk's_per_fOhm_m2": 0.781, "over_the_bulk's": 0.551, "quanta_with_the_chemical_potential_shifted_by_eV": {"-0.2": 5.25, "-0.1": 5.84, "+0.1": 6.01, "+0.2": 6.59}, "conductivity_over_the_bulk's_if_all_states_had_one_lifetime": 0.301}}, "density_of_states_at_the_chemical_potential_per_eV_and_atom_of_the_conductor": 0.497, "the_bulk's_density_of_states": 0.44, "work_function_eV": 4.59, "excess_energy_eV_per_atom": 0.275, "excess_energy_per_nominal_surface_J_m2": 1.69}, "PBEsol": {"lengths_scaled_by": 0.9942, "ballistic_conductance_along": {"[001]": {"in_quanta_of_2e2_over_h_per_nm_of_width": 8.21, "per_area_of_the_cross_section_per_fOhm_m2": 0.569, "the_bulk's_per_fOhm_m2": 0.81, "over_the_bulk's": 0.702, "quanta_with_the_chemical_potential_shifted_by_eV": {"-0.2": 7.07, "-0.1": 7.04, "+0.1": 9.62, "+0.2": 9.69}, "conductivity_over_the_bulk's_if_all_states_had_one_lifetime": 0.468}, "[1-10]": {"in_quanta_of_2e2_over_h_per_nm_of_width": 6.6, "per_area_of_the_cross_section_per_fOhm_m2": 0.458, "the_bulk's_per_fOhm_m2": 0.771, "over_the_bulk's": 0.594, "quanta_with_the_chemical_potential_shifted_by_eV": {"-0.2": 5.89, "-0.1": 6.06, "+0.1": 6.45, "+0.2": 7.1}, "conductivity_over_the_bulk's_if_all_states_had_one_lifetime": 0.33}}, "density_of_states_at_the_chemical_potential_per_eV_and_atom_of_the_conductor": 0.502, "the_bulk's_density_of_states": 0.448, "work_function_eV": 4.6, "excess_energy_eV_per_atom": 0.292, "excess_energy_per_nominal_surface_J_m2": 1.82}, "RPBE": {"lengths_scaled_by": 1.0074, "ballistic_conductance_along": {"[001]": {"in_quanta_of_2e2_over_h_per_nm_of_width": 8.16, "per_area_of_the_cross_section_per_fOhm_m2": 0.559, "the_bulk's_per_fOhm_m2": 0.804, "over_the_bulk's": 0.695, "quanta_with_the_chemical_potential_shifted_by_eV": {"-0.2": 7.15, "-0.1": 6.72, "+0.1": 9.29, "+0.2": 9.72}, "conductivity_over_the_bulk's_if_all_states_had_one_lifetime": 0.472}, "[1-10]": {"in_quanta_of_2e2_over_h_per_nm_of_width": 6.26, "per_area_of_the_cross_section_per_fOhm_m2": 0.429, "the_bulk's_per_fOhm_m2": 0.764, "over_the_bulk's": 0.561, "quanta_with_the_chemical_potential_shifted_by_eV": {"-0.2": 5.53, "-0.1": 5.73, "+0.1": 6.18, "+0.2": 6.88}, "conductivity_over_the_bulk's_if_all_states_had_one_lifetime": 0.304}}, "density_of_states_at_the_chemical_potential_per_eV_and_atom_of_the_conductor": 0.537, "the_bulk's_density_of_states": 0.475, "work_function_eV": 4.46, "excess_energy_eV_per_atom": 0.237, "excess_energy_per_nominal_surface_J_m2": 1.44}, "PBEsol+SOC": {"lengths_scaled_by": 0.9942, "ballistic_conductance_along": {"[001]": {"in_quanta_of_2e2_over_h_per_nm_of_width": 7.55, "per_area_of_the_cross_section_per_fOhm_m2": 0.523, "the_bulk's_per_fOhm_m2": 0.805, "over_the_bulk's": 0.65, "quanta_with_the_chemical_potential_shifted_by_eV": {"-0.2": 6.81, "-0.1": 6.81, "+0.1": 9.42, "+0.2": 9.45}, "conductivity_over_the_bulk's_if_all_states_had_one_lifetime": 0.411}, "[1-10]": {"in_quanta_of_2e2_over_h_per_nm_of_width": 6.07, "per_area_of_the_cross_section_per_fOhm_m2": 0.421, "the_bulk's_per_fOhm_m2": 0.763, "over_the_bulk's": 0.552, "quanta_with_the_chemical_potential_shifted_by_eV": {"-0.2": 5.65, "-0.1": 5.81, "+0.1": 6.04, "+0.2": 6.71}, "conductivity_over_the_bulk's_if_all_states_had_one_lifetime": 0.286}}, "density_of_states_at_the_chemical_potential_per_eV_and_atom_of_the_conductor": 0.496, "the_bulk's_density_of_states": 0.446}}, "agreement_on_the_conductance_per_area": {"[001]": {"range_across_methods_as_percent_of_their_mean": 9, "it_is": "below the bulk's in every method"}, "[1-10]": {"range_across_methods_as_percent_of_their_mean": 8, "it_is": "below the bulk's in every method"}}, "inside_the_film": {"about": "In r²SCAN. The shares of the conductance along [001] weigh each state by its projections on the atoms' spheres, which favour d orbitals.", "layers": 13, "spacings_of_the_top_layers_in_the_bulk_and_here_A": [[0.864, 0.554], [0.864, 0.957], [0.864, 0.849]], "percent_of_the_conductance_by_layer_from_the_top": [["Si2", 1.5], ["Mo2", 12.8], ["Mo2", 11.4], ["Mo2", 8.2], ["Si2", 0.7], ["Mo2", 9.6], ["Mo2", 11.6], ["Mo2", 9.6], ["Si2", 0.7], ["Mo2", 8.2], ["Mo2", 11.4], ["Mo2", 12.8], ["Si2", 1.5]]}, "structure_in_r²SCAN": {"repeat_A": [[4.8891, 0.0, 0.0], [0.0, 6.9142, 0.0]], "currents'_directions": {"[001]": [1.0, 0.0, 0.0], "[1-10]": [0.0, 1.0, 0.0]}, "atoms_A": [["Si", 4.889, 0.078, 7.755], ["Si", 2.445, 3.38, 7.755], ["Mo", 2.445, 0.79, 8.309], ["Mo", 4.889, 2.667, 8.309], ["Mo", 3.667, 5.186, 9.266], ["Mo", 6.111, 5.186, 9.266], ["Mo", 2.445, 2.497, 10.115], ["Mo", 4.889, 0.96, 10.115], ["Si", 4.889, 3.463, 10.966], ["Si", 2.445, -0.005, 10.966], ["Mo", 2.445, 4.325, 11.843], ["Mo", 4.889, 6.047, 11.843], ["Mo", 3.667, 1.729, 12.7], ["Mo", 6.111, 1.729, 12.7], ["Mo", 2.445, 6.047, 13.557], ["Mo", 4.889, 4.325, 13.557], ["Si", 4.889, -0.005, 14.434], ["Si", 2.445, 3.463, 14.434], ["Mo", 2.445, 0.96, 15.285], ["Mo", 4.889, 2.497, 15.285], ["Mo", 3.667, 5.186, 16.134], ["Mo", 6.111, 5.186, 16.134], ["Mo", 2.445, 2.667, 17.091], ["Mo", 4.889, 0.79, 17.091], ["Si", 4.889, 3.38, 17.645], ["Si", 2.445, 0.078, 17.645]]}, "run_times": ["r²SCAN relaxation of a bulk crystal, in VASP, 4 runs (2 to 8 atoms): 14 to 105 s each on 16 vCPUs (AMD EPYC, Intel Xeon).", "r²SCAN bands of a bulk crystal, in VASP (8 atoms): 217 s on 32 vCPUs (Intel Xeon).", "PBEsol relaxation of a bulk crystal, in VASP, 4 runs (2 to 8 atoms): 5 to 57 s each on 16 vCPUs (AMD EPYC, Intel Xeon).", "PBEsol bands of a bulk crystal, in VASP (8 atoms): 180 s on 32 vCPUs (AMD EPYC).", "RPBE relaxation of a bulk crystal, in VASP, 4 runs (2 to 8 atoms): 10 to 67 s each on 16 vCPUs (AMD EPYC, Intel Xeon).", "RPBE bands of a bulk crystal, in VASP (8 atoms): 150 s on 32 vCPUs (AMD EPYC).", "PBEsol bands with spin–orbit coupling of a bulk crystal, in VASP (8 atoms): 660 s on 32 vCPUs (AMD EPYC).", "PBEsol relaxation of a film, in VASP, 2 runs (26 atoms): 358 to 1,532 s each on 32 vCPUs (AMD EPYC).", "r²SCAN relaxation of a film, in VASP (26 atoms): 966 s on 32 vCPUs (AMD EPYC).", "r²SCAN single point of a film, in VASP, 2 runs (26 atoms): 1,415 to 2,170 s each on 32 vCPUs (AMD EPYC, Intel Xeon).", "r²SCAN bands of a film, in VASP (26 atoms): 2,706 s on 32 vCPUs (AMD EPYC).", "r²SCAN single point of a bulk crystal, in VASP, 2 runs (2 to 8 atoms): 27 to 299 s each on 16 vCPUs (AMD EPYC, Intel Xeon).", "PBEsol bands of a film, in VASP (26 atoms): 1,467 s on 32 vCPUs (AMD EPYC).", "PBEsol single point of a bulk crystal, in VASP, 2 runs (2 to 8 atoms): 9 to 128 s each on 16 vCPUs (Intel Xeon).", "RPBE bands of a film, in VASP (26 atoms): 1,254 s on 32 vCPUs (AMD EPYC).", "RPBE single point of a bulk crystal, in VASP, 2 runs (2 to 8 atoms): 9 to 154 s each on 16 vCPUs (AMD EPYC, Intel Xeon).", "PBEsol bands with spin–orbit coupling of a film, in VASP (26 atoms): 4,468 s on 32 vCPUs (AMD EPYC)."]}